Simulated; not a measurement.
{"material": "amorphous SiO₂/largely crystalline HfO₂ with an oxide layer of 50% Li and 50% Nb", "family": "dipole layers between amorphous silica and largely crystalline hafnia", "design": {"dopant": "Li", "codopant": "Nb", "share": 50}, "added_cations_1e14_per_cm2": {"Li": 3.63, "Nb": 3.63}, "method": "Learned potentials made this structure. NEP89 quenched the two films, and PET-MAD relaxed them, and then, with every mass set to 25 u, melted the middle of the stack at 5000 K, held it at 3200 K for 4.5 ps, cooled it to 1400 K in 9 ps and then to 100 K, and relaxed it. r²SCAN at 500 eV (PAW, Γ point, dipole correction) then relaxed it for up to 12 steps, towards 0.12 eV/Å. Atoms tagged 0 stayed where the potentials put them, and those tagged 2 moved as one body. The undoped stacks' and crystalline oxides' values were calculated beforehand in the DFT code, with the same PAW files. A threshold shift is the vacuum step of a blank, which is the same stack with a layer of HfO₂, less this stack's.", "check_against_measurements": "This method missed its check: for six elements, differences between mean shifts were 0.32 V off, where 0.25 was allowed and predicting no change gives 0.44. That supports a large change's direction, and not its size. The other quantities are unchecked. No measured shift was compared for Li. No measured shift was compared for Nb.", "limits": "There is no silicon channel, gate metal or fixed charge, and the layer was put at the interface by hand. The potentials have no explicit long-range electrostatics. PET-MAD's energies favour large dipoles more than r²SCAN's do, so it probably exaggerates differences between layers. The slab's free faces can set its gap. The melt's height is fixed by an assumed volume for each oxide, which the added thickness mostly repeats.", "note": "This is one small glass. Its step scatters from glass to glass by 0.6 to 1.2 V, depending on the layer, so only the mean of many is a prediction. A state's shares are as the DFT code divides it among the atoms, and another division would give other shares.", "zero_of_the_shifts": "The blank only adds HfO₂ to HfO₂, which should shift nothing, yet its vacuum step lies 0.26 ± 0.05 V from that of the stack with no layer, for an unknown cause. So the zero of these shifts is unsure by about that much, and those from the blank were mostly more negative than the measured ones.", "threshold_shift_of_all_cells_V": {"mean": -0.575, "standard_error": 0.079, "cells": 125, "mean_from_the_stack_with_no_layer": -0.315}, "r2SCAN": {"vacuum_step_hafnia_less_silica_eV": -2.535, "slab_gap_eV": 2.493, "highest_filled_state_shares": {"O": 0.93, "Si": 0.04, "Hf": 0.0, "Li": 0.02, "Nb": 0.0}, "lowest_empty_state_shares": {"O": 0.32, "Si": 0.0, "Hf": 0.05, "Li": 0.0, "Nb": 0.63}, "threshold_shift_V": 0.677, "largest_force_left_eV_per_angstrom": 0.056, "dopants": {"Li": {"effective_coordination_number": 3.07, "oxygen_bond_angstrom": 2.004, "share_of_its_oxygens_on_Si": 0.58, "share_of_its_oxygens_on_Hf": 0.75}, "Nb": {"effective_coordination_number": 4.26, "oxygen_bond_angstrom": 1.889, "share_of_its_oxygens_on_Si": 0.28, "share_of_its_oxygens_on_Hf": 0.67}}, "Si_O_Si_bridges": 40, "oxygens_on_one_Si": 16, "O_O_bonds": 0}, "structure_from_the_learned_potentials": {"cell_angstrom": [10.5, 10.5, 29.0], "elements": "O O Si O Si O O O O O Si Si O O O O O O O Si O O Si O O O O O Si O O O O Si O Si O Si O O Si O O O Si O O O Si O Si Si Si Si Si O O O O O O O O O Si Si Si Si O Si O Si Hf O O O Hf Hf O O O O O O Hf Hf O O O O O O O O O O O O O O O Hf Hf O O Hf Hf O O Hf Hf O O O Hf O O Hf Hf Hf O Hf O O O O O Hf O O Hf Hf O Hf O O O O Hf Hf O O Hf Hf O O O O O O Li Li O O Nb Li O Nb Li O O Nb Nb O", "tags": "00010011011110000011101100110101000001010110010010111111110011111000000011221221212122212111122122222211211112222122112211212112221121111212111211111111111111111111", "positions_angstrom": [[3.497, 2.172, 6.422], [4.709, 10.22, 8.749], [0.591, 2.062, 8.784], [7.386, 2.544, 9.257], [2.102, 1.363, 6.432], [1.678, 7.81, 5.324], [0.792, 2.158, 10.384], [2.893, 3.449, 11.514], [9.574, 1.588, 8.44], [8.541, 0.791, 10.807], [6.828, 3.915, 9.828], [5.807, 4.172, 16.59], [5.475, 3.696, 10.702], [1.025, 2.388, 5.767], [9.637, 4.157, 6.515], [4.038, 8.484, 5.976], [7.383, 0.137, 8.391], [5.687, 0.768, 6.582], [4.874, 7.478, 10.999], [4.136, 4.412, 11.21], [7.155, 3.864, 17.435], [10.448, 8.305, 9.057], [4.51, 1.018, 9.698], [7.931, 4.474, 10.846], [1.365, 6.654, 7.705], [8.922, 6.267, 8.136], [9.852, 6.262, 10.598], [2.363, 7.808, 9.98], [2.509, 8.99, 6.082], [7.926, 7.963, 10.006], [2.26, 10.498, 5.557], [3.076, 1.068, 10.422], [4.19, 7.248, 8.353], [8.236, 1.189, 9.259], [9.948, 6.637, 5.789], [6.011, 10.142, 7.723], [7.526, 5.428, 6.095], [3.766, 7.016, 9.862], [5.747, 3.474, 6.497], [4.64, 5.267, 12.509], [4.978, 2.168, 7.036], [1.786, 5.541, 15.109], [5.089, 2.878, 15.902], [4.911, 2.234, 8.68], [9.001, 5.64, 6.644], [8.159, 6.238, 12.729], [5.216, 6.1, 6.457], [1.629, 1.094, 7.98], [5.023, 1.341, 16.474], [0.963, 3.523, 8.144], [4.727, 6.886, 12.546], [9.201, 7.266, 9.426], [5.44, 0.848, 12.531], [2.122, 2.05, 11.301], [9.001, 5.384, 11.628], [3.563, 5.443, 10.109], [6.472, 1.036, 17.145], [9.994, 4.414, 12.526], [6.573, 4.87, 8.55], [2.074, 9.091, 7.635], [3.364, 7.489, 13.153], [5.564, 0.872, 10.899], [1.671, 1.497, 12.764], [4.228, 1.712, 13.175], [8.312, 0.72, 12.419], [6.244, 4.941, 6.943], [4.938, 7.596, 6.985], [1.471, 7.997, 8.63], [6.199, 8.6, 7.257], [1.042, 6.544, 6.106], [1.518, 5.007, 5.822], [0.704, 3.779, 6.542], [5.782, 8.315, 19.805], [7.404, 2.311, 19.524], [6.424, 6.528, 21.861], [9.924, 4.005, 21.671], [2.516, 9.189, 19.522], [8.174, 5.412, 22.153], [8.17, 9.292, 23.607], [9.121, 7.61, 18.324], [6.424, 4.003, 21.669], [4.524, 0.33, 15.317], [2.924, 6.527, 21.862], [4.611, 10.191, 20.071], [4.673, 5.413, 22.153], [1.172, 0.165, 22.139], [8.177, 6.853, 23.673], [4.073, 1.142, 17.788], [9.923, 1.284, 21.853], [10.397, 5.32, 17.665], [4.037, 8.017, 18.816], [9.221, 9.834, 17.076], [1.99, 1.476, 15.804], [4.671, 9.292, 23.61], [4.674, 6.852, 23.676], [8.251, 5.32, 19.998], [6.421, 9.256, 21.657], [4.672, 4.039, 23.622], [9.924, 6.53, 21.851], [4.672, 1.597, 23.667], [9.924, 9.258, 21.655], [6.424, 8.002, 23.243], [5.769, 1.12, 19.083], [6.437, 7.116, 18.336], [2.924, 9.253, 21.656], [4.668, 8.816, 14.614], [7.557, 8.524, 17.185], [0.931, 7.941, 19.315], [6.893, 9.662, 18.954], [1.172, 5.413, 22.152], [9.924, 8.0, 23.238], [1.174, 4.039, 23.624], [1.173, 1.596, 23.669], [8.224, 7.812, 15.464], [2.924, 8.002, 23.244], [2.923, 1.279, 21.851], [0.141, 7.73, 13.43], [1.513, 1.38, 17.971], [9.924, 2.746, 23.251], [6.423, 2.745, 23.249], [10.236, 1.903, 18.247], [8.729, 7.923, 13.601], [8.172, 4.038, 23.625], [5.676, 5.538, 15.749], [2.922, 4.003, 21.668], [4.79, 5.526, 20.123], [2.191, 3.319, 17.92], [4.672, 0.163, 22.137], [1.169, 6.851, 23.673], [6.423, 1.28, 21.855], [4.6, 6.762, 17.154], [3.234, 4.439, 19.357], [8.173, 1.596, 23.671], [10.05, 6.17, 19.438], [5.724, 8.499, 16.301], [0.612, 7.782, 16.119], [7.998, 3.882, 14.505], [1.172, 9.291, 23.609], [1.783, 7.449, 14.45], [8.173, 0.166, 22.138], [1.741, 9.802, 17.664], [5.223, 9.811, 12.932], [6.495, 4.161, 19.421], [2.923, 2.745, 23.247], [8.3, 9.665, 12.821], [4.908, 4.687, 17.905], [5.857, 7.385, 13.578], [2.723, 5.755, 17.703], [3.438, 7.617, 15.781], [4.806, 2.881, 19.647], [8.3, 2.161, 17.633], [6.561, 8.65, 10.864], [1.579, 0.432, 19.905], [2.513, 9.575, 14.284], [0.107, 8.723, 17.542], [9.51, 2.461, 19.942], [9.408, 1.565, 13.286], [9.577, 3.322, 14.018], [6.736, 5.535, 14.099], [0.195, 3.507, 15.555], [6.914, 1.393, 12.927], [1.327, 4.692, 16.698], [2.745, 0.897, 14.254], [1.3, 5.259, 20.039]]}, "structure_after_r2SCAN": {"cell_angstrom": [10.5, 10.5, 29.0], "elements": "O O Si O Si O O O O O Si Si O O O O O O O Si O O Si O O O O O Si O O O O Si O Si O Si O O Si O O O Si O O O Si O Si Si Si Si Si O O O O O O O O O Si Si Si Si O Si O Si Hf O O O Hf Hf O O O O O O Hf Hf O O O O O O O O O O O O O O O Hf Hf O O Hf Hf O O Hf Hf O O O Hf O O Hf Hf Hf O Hf O O O O O Hf O O Hf Hf O Hf O O O O Hf Hf O O Hf Hf O O O O O O Li Li O O Nb Li O Nb Li O O Nb Nb O", "tags": "00010011011110000011101100110101000001010110010010111111110011111000000011221221212122212111122122222211211112222122112211212112221121111212111211111111111111111111", "positions_angstrom": [[3.497, 2.172, 6.422], [4.709, 10.22, 8.749], [0.591, 2.062, 8.784], [7.394, 2.543, 9.27], [2.102, 1.363, 6.432], [1.678, 7.81, 5.324], [0.825, 2.144, 10.385], [2.926, 3.447, 11.504], [9.574, 1.588, 8.44], [8.591, 0.769, 10.79], [6.857, 3.926, 9.827], [6.093, 4.202, 16.502], [5.51, 3.719, 10.708], [1.025, 2.388, 5.767], [9.637, 4.157, 6.515], [4.038, 8.484, 5.976], [7.383, 0.137, 8.391], [5.687, 0.768, 6.582], [4.927, 7.464, 10.945], [4.159, 4.422, 11.201], [7.448, 3.89, 17.334], [10.448, 8.305, 9.057], [4.538, 1.02, 9.695], [7.985, 4.473, 10.83], [1.365, 6.654, 7.705], [8.922, 6.267, 8.136], [9.964, 6.202, 10.538], [2.369, 7.808, 9.979], [2.509, 8.99, 6.082], [8.001, 7.906, 10.113], [2.26, 10.498, 5.557], [3.123, 1.047, 10.452], [4.19, 7.248, 8.353], [8.236, 1.189, 9.259], [9.948, 6.637, 5.789], [6.011, 10.142, 7.723], [7.526, 5.428, 6.095], [3.769, 7.014, 9.854], [5.747, 3.474, 6.497], [4.652, 5.287, 12.498], [4.978, 2.168, 7.036], [2.036, 5.589, 15.055], [5.338, 2.918, 15.839], [4.911, 2.234, 8.68], [9.001, 5.64, 6.644], [8.349, 6.195, 12.718], [5.216, 6.1, 6.457], [1.629, 1.094, 7.98], [5.28, 1.377, 16.396], [0.963, 3.523, 8.144], [4.842, 6.894, 12.498], [9.244, 7.234, 9.432], [5.556, 0.89, 12.478], [2.159, 2.045, 11.291], [9.119, 5.332, 11.578], [3.569, 5.441, 10.1], [6.746, 1.073, 17.036], [10.14, 4.354, 12.438], [6.573, 4.87, 8.55], [2.074, 9.091, 7.635], [3.524, 7.563, 13.127], [5.642, 0.919, 10.853], [1.77, 1.494, 12.778], [4.367, 1.775, 13.14], [8.419, 0.733, 12.407], [6.244, 4.941, 6.943], [4.938, 7.596, 6.985], [1.471, 7.997, 8.63], [6.199, 8.6, 7.257], [1.042, 6.544, 6.106], [1.518, 5.007, 5.822], [0.704, 3.779, 6.542], [6.113, 8.336, 19.708], [7.746, 2.338, 19.418], [6.772, 6.551, 21.772], [10.272, 4.028, 21.583], [2.845, 9.216, 19.42], [8.521, 5.436, 22.065], [8.517, 9.315, 23.518], [9.426, 7.675, 18.276], [6.771, 4.027, 21.581], [4.753, 0.364, 15.255], [3.271, 6.551, 21.774], [4.956, 10.227, 19.989], [5.021, 5.437, 22.064], [1.52, 0.188, 22.05], [8.524, 6.876, 23.585], [4.355, 1.175, 17.73], [10.27, 1.308, 21.764], [10.707, 5.355, 17.606], [4.366, 8.05, 18.735], [9.461, 9.866, 16.948], [2.264, 1.573, 15.776], [5.018, 9.316, 23.522], [5.021, 6.875, 23.588], [8.586, 5.362, 19.919], [6.768, 9.279, 21.569], [5.019, 4.062, 23.534], [10.271, 6.554, 21.763], [5.019, 1.62, 23.579], [10.271, 9.282, 21.567], [6.772, 8.026, 23.155], [6.098, 1.151, 18.984], [6.747, 7.128, 18.241], [3.271, 9.277, 21.568], [4.873, 8.85, 14.558], [7.842, 8.514, 17.064], [1.248, 7.997, 19.258], [7.203, 9.678, 18.839], [1.52, 5.436, 22.063], [10.271, 8.024, 23.15], [1.522, 4.062, 23.535], [1.52, 1.62, 23.581], [8.488, 7.747, 15.37], [3.271, 8.025, 23.155], [3.27, 1.303, 21.763], [0.335, 7.741, 13.386], [1.843, 1.419, 17.923], [10.271, 2.77, 23.162], [6.77, 2.769, 23.161], [10.548, 1.9, 18.164], [8.923, 7.918, 13.496], [8.519, 4.062, 23.537], [5.934, 5.566, 15.662], [3.269, 4.027, 21.579], [5.129, 5.569, 20.04], [2.48, 3.358, 17.896], [5.019, 0.187, 22.049], [1.516, 6.875, 23.585], [6.77, 1.303, 21.766], [4.871, 6.789, 17.061], [3.554, 4.492, 19.261], [8.52, 1.62, 23.583], [10.388, 6.232, 19.357], [5.997, 8.528, 16.206], [0.847, 7.826, 16.116], [8.214, 3.902, 14.489], [1.519, 9.315, 23.521], [1.972, 7.514, 14.423], [8.52, 0.19, 22.049], [2.053, 9.839, 17.591], [5.304, 9.851, 12.847], [6.826, 4.198, 19.32], [3.27, 2.769, 23.159], [8.43, 9.697, 12.86], [5.223, 4.725, 17.829], [6.02, 7.398, 13.474], [3.03, 5.776, 17.619], [3.677, 7.655, 15.736], [5.16, 2.919, 19.553], [8.598, 2.174, 17.517], [6.573, 8.646, 10.802], [1.908, 0.458, 19.845], [2.68, 9.616, 14.305], [0.371, 8.826, 17.501], [9.792, 2.503, 19.833], [9.534, 1.581, 13.247], [9.771, 3.32, 13.974], [6.988, 5.58, 14.047], [0.438, 3.547, 15.485], [7.024, 1.414, 12.904], [1.594, 4.691, 16.608], [2.936, 0.934, 14.21], [1.634, 5.312, 19.961]]}, "run_times": ["melt and quench of 2 cells with the learned potential PET-MAD, 64 runs (164 atoms): 2,127 to 5,883 s each on 4 vCPUs (AMD EPYC, Intel Xeon).", "r²SCAN relaxation, 125 runs (164 atoms): 100 to 627 s each on 16 vCPUs (AMD EPYC, Intel Xeon).", "HSE06 single point, 4 runs (164 atoms): 667 to 823 s each on 16 vCPUs (AMD EPYC, Intel Xeon)."]}